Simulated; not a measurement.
{"formula": "TeO2", "space_group": "P4_12_12", "property": "relaxed structure and ground state", "method": {"name": "r²SCAN+rVV10", "program": "dft", "spin_orbit_shift_from": {"band gap": "r²SCAN+rVV10+SOC", "formation energy": "r²SCAN+rVV10+SOC"}, "in_general": "The crystal is relaxed with density functional theory in a plane-wave PAW code, using r²SCAN+rVV10, with spin. That is r²SCAN, a meta-GGA functional, with the nonlocal rVV10 term for dispersion forces. DFT starts from a learned potential's guess (PET-MAD or PET-OMat) where that lies near the starting structure, and from the starting structure too where the guess goes far. A few collinear magnetic orders are tried wherever a moment survives, and the relaxation keeps the starting symmetry unless such an order lowers it. All this is at 0 K, for perfectly ordered crystals, without zero-point energy, spin–orbit coupling or a Hubbard U."}, "values": {"volume_Å3_per_atom": 14.57, "density_g_per_cm3": 6.06, "formation_energy_eV_per_atom": -1.121, "cohesive_energy_eV_per_atom": 3.85, "band_gap_eV": 3.43, "least_direct_gap_eV": 3.52, "formation_energy_with_spin_orbit_eV_per_atom": -1.101, "band_gap_with_spin_orbit_eV": 3.34, "magnetic_order": "none"}, "structure": {"cell": {"a": 4.787, "c": 7.63}, "sites": [["Te", "4a", 0.0238, 0.0238, 0], ["O", "8b", 0.137, 0.259, 0.1858]], "relaxed_in": "r²SCAN+rVV10", "starting_structure": "a measured one from the Crystallography Open Database", "before_relaxation": {"space_group": "P4_12_12", "cell": {"a": 4.808, "c": 7.612}, "sites": [["Te", "4a", 0.0268, 0.0268, 0], ["O", "8b", 0.1386, 0.2576, 0.1862]]}}, "measured": ["Measured at an unlisted temperature: a = 4.808 Å and c = 7.612 Å (Journal of Physics C 21, 4611, 1988; COD 1530871). The relaxed volume is 0.6% smaller. In the measured cell, the relaxed fractional coordinates put every atom within 0.02 Å of its measured place."], "notes_on_the_results": {"notes": ["Relaxed TeO₂: space group P4_12_12, 12 atoms in the primitive cell, 14.57 Å³ per atom, 6.06 g/cm³", "Neighbours: Te has 4 O (2 at 1.89 and 2 at 2.12 Å, the nearest two 103° apart). O has 2 Te at 1.89 and 2.12 Å (139° apart).", "Formation energy: −1.121 eV per atom, from trigonal Te (space group P3_121) and O₂ molecules.", "Magnetism: no moments survive from a start with parallel spins.", "Band gap (r²SCAN+rVV10): 3.43 eV, indirect, from a point near k = (0.36, 0, 0) to a point near k = (0.24, 0.24, 0). The least direct gap is 3.52 eV, at a point near k = (0.24, 0.24, 0). Here k is in the reciprocal axes of the conventional cell.", "Band gap in r²SCAN+rVV10, with spin–orbit coupling: 3.34 eV, against 3.43 eV without it. With it the least direct gap is 3.42 eV.", "In r²SCAN+rVV10 the coupling raises the formation energy by 0.020 eV per atom, to −1.101."]}, "run_times": {"this_calculation": ["r²SCAN+rVV10 single point, 3 runs (12 atoms): from 5 s (36 k-points) to 8 s (75 k-points, spin-polarised) on 4 vCPUs (AMD EPYC), summing to 20 s.", "r²SCAN+rVV10 relaxation (12 atoms, 75 k-points, 7 steps): 9 s on 4 vCPUs (AMD EPYC).", "r²SCAN+rVV10 single point with band energies, 2 runs (12 atoms, 75 k-points): 9 s (bands at 34 k-points) and 10 s (bands at 60 k-points) on 4 vCPUs (AMD EPYC).", "r²SCAN+rVV10+SOC single point with band energies (12 atoms, 36 k-points, bands at 14 k-points): 7 s on 16 vCPUs (AMD EPYC).", "Together these used 5.1 vCPU-minutes."]}}